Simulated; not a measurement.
{"formula": "V2Fe5", "space_group": "I4/mmm", "property": "electric field gradients and quadrupole couplings", "method": {"name": "r²SCAN", "program": "dft", "known_error": "In our tests on 74 crystals, none a known magnet or with a U, 83 quadrupole couplings lay typically 10% from the measured ones, but small ones can be far off, and in four salts with nearly degenerate d orbitals Fe's Mössbauer splittings were mostly 1.6 to 3 times too large."}, "notes": ["The gradients are for atoms at rest. Vzz is the tensor's principal value of largest size. A coupling is the size of eQVzz/h, for the isotope's tabulated quadrupole moment Q (Stone, IAEA, INDC(NDS)-0833, 2021). A site's number counts its element's sites in the structure's order.", "The gradients are those of the magnetic state, whose order, uneven filling of the orbitals or slight distortion can give a site a gradient or an asymmetry that the structure's symmetry forbids. Where it makes a site's atoms differ, the largest is given. An NQR line leaves out the hyperfine field of that order, which would split it.", "The remaining notes are on the crystal's structure and ground state.", "r²SCAN puts the magnetic metals Cr, Fe and Co too low in energy beside many of their compounds, so one that has been made can seem unstable, most of all where that element is among its competing phases.", "r²SCAN can give a metal moments that are too large, or that the real one lacks, and can choose the wrong order."], "caution": "Some of these results are doubtful; see the notes after them.", "values": {"sites": {"V": {"Vzz_1e21_V_per_m2": 2.24, "asymmetry": 0.0, "Vzz_axis": "along c", "isotope": "51V", "quadrupole_coupling_size_MHz": 2.81, "highest_NQR_line_MHz": 0.603}, "Fe1": {"Vzz_1e21_V_per_m2": 0.77, "asymmetry": 0.0}, "Fe2": {"Vzz_1e21_V_per_m2": -2.58, "asymmetry": 0.0}, "Fe3": {"Vzz_1e21_V_per_m2": 0.14, "asymmetry": 0.0}}}, "structure": {"cell": {"a": 2.918, "c": 19.906}, "sites": [["V", "4e", 0, 0, 0.2892], ["Fe", "2a", 0, 0, 0], ["Fe", "4e", 0, 0, 0.1416], ["Fe", "4e", 0, 0, 0.4306]], "relaxed_in": "r²SCAN", "starting_structure": "a calculated one from the Alexandria database"}, "ground_state": {"method": "r²SCAN", "program": "dft", "energy_above_hull_meV_per_atom": 51, "magnetic_order": "antiferromagnetic"}, "notes_on_the_results": {"notes": ["By Löwdin's projections, V's d orbitals hold 4.01 electrons, and dxy + dx²−y² − (dxz + dyz)/2 − dz² is +0.03, with z along the axis of Vzz. These counts move charge from anions to cations, so they compare only between sites with like neighbours, and to about 0.03 electron. A positive imbalance makes Vzz more positive, but uneven p orbitals, which aren't counted, often outweigh it.", "At Fe1, Fe2 and Fe3, a coarser mesh of k-points may change the gradient by up to a quarter, or by 0.04 × 10²¹ V/m² where it is small."]}, "run_times": {"this_property": ["r²SCAN single point with electric field gradients, 2 runs (14 atoms, spin-polarised): 27 s (576 k-points) and 43 s (1,156 k-points) on 16 vCPUs (AMD EPYC).", "r²SCAN single point (14 atoms, 576 k-points, spin-polarised): 32 s on 16 vCPUs (AMD EPYC).", "Together these used 27 vCPU-minutes."]}}